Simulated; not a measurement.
{"material": "amorphous SiO₂/largely crystalline HfO₂ with an oxide layer of 50% Mg and 50% Sm", "family": "dipole layers between amorphous silica and largely crystalline hafnia", "design": {"dopant": "Mg", "codopant": "Sm", "share": 50}, "added_cations_1e14_per_cm2": {"Mg": 3.63, "Sm": 3.63}, "method": "Learned potentials made this structure. NEP89 quenched the two films, and PET-MAD relaxed them, and then, with every mass set to 25 u, melted the middle of the stack at 5000 K, held it at 3200 K for 4.5 ps, cooled it to 1400 K in 9 ps and then to 100 K, and relaxed it. r²SCAN in our DFT code at 500 eV (PAW, Γ point, dipole correction) then relaxed it for up to 12 steps, towards 0.12 eV/Å. Atoms tagged 0 stayed where the potentials put them, and those tagged 2 moved as one body. The undoped stacks' and crystalline oxides' values were calculated beforehand in our DFT code, with the same PAW files. A threshold shift is the vacuum step of a blank, which is the same stack with a layer of HfO₂, less this stack's. The learned potential is poor for open 4f shells, so it melted Y in place of Sm, and only the DFT relaxation tells the two apart. There Sm is trivalent, with its 4f electrons held in the core, so their levels are left out of the gap.", "check_against_measurements": "This method missed its check: for six elements, differences between mean shifts were 0.32 V off, where 0.25 was allowed and predicting no change gives 0.44. That supports a large change's direction, and not its size. The other quantities are unchecked. No measured shift was compared for Sm.", "limits": "There is no silicon channel, gate metal or fixed charge, and the layer was put at the interface by hand. The potentials have no explicit long-range electrostatics. PET-MAD's energies favour large dipoles more than r²SCAN's do, so it probably exaggerates differences between layers. The slab's free faces can set its gap. The melt's height is fixed by an assumed volume for each oxide, which the added thickness mostly repeats.", "note": "This is one small glass. Its step scatters from glass to glass by 0.6 to 1.2 V, depending on the layer, so only the mean of many is a prediction. A state's shares are as our DFT code divides it among the atoms, and another division would give other shares.", "caution": "Some of these results are doubtful; see the notes after them.", "zero_of_the_shifts": "The blank only adds HfO₂ to HfO₂, which should shift nothing, yet its vacuum step lies 0.26 ± 0.05 V from that of the stack with no layer, for an unknown cause. So the zero of these shifts is unsure by about that much, and those from the blank were mostly more negative than the measured ones.", "threshold_shift_of_all_cells_V": {"mean": -0.436, "standard_error": 0.072, "cells": 128, "mean_from_the_stack_with_no_layer": -0.172}, "r2SCAN": {"vacuum_step_hafnia_less_silica_eV": -1.163, "slab_gap_eV": 3.912, "highest_filled_state_shares": {"O": 0.95, "Si": 0.01, "Hf": 0.03, "Sm": 0.01, "Mg": 0.0}, "lowest_empty_state_shares": {"O": 0.4, "Si": 0.0, "Hf": 0.6, "Sm": 0.0, "Mg": 0.0}, "threshold_shift_V": -0.426, "largest_force_left_eV_per_angstrom": 0.84, "dopants": {"Mg": {"effective_coordination_number": 4.16, "oxygen_bond_angstrom": 2.009, "share_of_its_oxygens_on_Si": 0.27, "share_of_its_oxygens_on_Hf": 0.73}, "Sm": {"effective_coordination_number": 5.66, "oxygen_bond_angstrom": 2.348, "share_of_its_oxygens_on_Si": 0.39, "share_of_its_oxygens_on_Hf": 0.67}}, "Si_O_Si_bridges": 43, "oxygens_on_one_Si": 10, "O_O_bonds": 0}, "structure_from_the_learned_potentials": {"cell_angstrom": [10.5, 10.5, 28.0], "elements": "O Si O O Si O O O O O O O Si Si O O Si Si O O Si O O O O O O Si Si O Si Si O Si Si Si O Si O O O Si Si O O O O O Si Si O O Si Si O O O O O O Si O O O O Si O O O O Si O O O O Hf O O Hf O O O O O O O Hf O O O O O O Hf O O O O Hf O O O Hf Hf O O Hf Hf O O O O O O O O Hf O Hf O Hf Hf O Hf O Hf O Hf O Hf Hf O Hf O O Hf O Hf Hf O O Hf O Hf O O Sm Sm O Sm Mg O O O Mg Sm O O O Mg O Mg", "tags": "111010100010011100000100100111111011000101011111000100100001010010110010122222112211112221212122112212111122211111121222122221212111212122211211111111111111111111", "positions_angstrom": [[2.686, 8.389, 10.515], [1.779, 3.187, 14.418], [1.083, 6.049, 12.341], [10.174, 3.996, 5.065], [4.277, 1.616, 10.844], [6.128, 1.006, 5.542], [5.697, 1.347, 10.077], [4.032, 7.667, 8.166], [0.287, 7.834, 7.38], [8.171, 8.088, 7.73], [6.552, 8.984, 11.868], [9.475, 1.37, 5.456], [5.433, 10.312, 6.437], [3.445, 4.088, 9.408], [9.92, 8.915, 9.734], [10.384, 1.074, 10.314], [9.619, 8.668, 8.13], [2.504, 10.096, 6.698], [2.319, 4.42, 5.443], [2.261, 8.677, 5.896], [0.765, 8.012, 5.836], [6.958, 7.185, 9.789], [1.303, 0.606, 6.325], [10.314, 9.224, 5.225], [3.09, 4.028, 14.892], [5.412, 8.695, 6.119], [7.575, 3.194, 5.366], [2.62, 9.536, 11.706], [5.926, 8.08, 10.677], [4.768, 4.811, 10.062], [7.951, 9.124, 12.746], [9.284, 2.274, 10.119], [9.965, 3.699, 9.575], [4.936, 7.294, 6.862], [4.925, 5.41, 11.566], [2.038, 4.854, 11.956], [6.409, 2.52, 7.669], [6.594, 1.3, 8.73], [6.242, 6.45, 7.309], [3.48, 2.522, 9.741], [8.523, 5.543, 8.288], [10.205, 10.063, 10.9], [10.264, 0.127, 6.109], [8.115, 1.506, 9.255], [1.573, 3.518, 12.812], [0.528, 3.684, 15.324], [6.192, 4.807, 12.341], [5.037, 7.017, 11.5], [9.132, 2.937, 5.773], [0.816, 5.0, 5.697], [6.099, 10.469, 7.92], [3.359, 9.298, 13.149], [6.217, 2.586, 6.044], [9.75, 4.507, 8.162], [2.244, 1.626, 14.659], [9.269, 3.171, 7.377], [0.504, 5.069, 7.295], [4.152, 6.164, 5.985], [0.719, 6.55, 5.132], [5.008, 9.111, 9.844], [3.755, 4.588, 6.216], [0.998, 9.727, 11.862], [2.544, 9.824, 8.29], [3.454, 4.271, 7.779], [2.207, 4.67, 10.322], [7.463, 6.754, 8.302], [4.532, 2.23, 12.296], [8.677, 2.747, 11.534], [3.888, 0.28, 6.296], [4.923, 3.544, 5.717], [3.522, 8.814, 9.192], [9.679, 10.195, 7.572], [3.982, 0.619, 19.228], [2.741, 2.418, 20.915], [0.015, 2.41, 21.11], [4.145, 7.66, 21.406], [2.773, 0.662, 22.866], [8.025, 0.662, 22.867], [10.34, 4.128, 17.14], [8.556, 5.072, 16.977], [0.009, 5.907, 21.114], [8.019, 4.161, 22.881], [9.156, 7.31, 15.739], [1.489, 3.939, 18.412], [4.215, 2.454, 17.344], [3.897, 7.66, 19.158], [9.392, 4.157, 21.406], [2.769, 4.159, 22.876], [0.334, 0.655, 22.925], [3.653, 5.94, 17.121], [2.732, 5.904, 20.918], [9.528, 2.293, 17.362], [7.982, 5.905, 20.92], [7.93, 5.671, 18.804], [7.992, 2.421, 20.92], [0.016, 9.405, 21.107], [8.645, 5.059, 13.997], [6.658, 0.66, 19.111], [1.483, 2.41, 22.498], [8.022, 7.658, 22.871], [1.358, 7.886, 18.753], [5.58, 7.665, 22.935], [4.88, 7.737, 17.318], [7.719, 3.711, 12.918], [9.161, 0.635, 19.34], [9.228, 4.152, 19.271], [4.145, 4.161, 21.405], [6.734, 2.413, 22.503], [5.262, 9.409, 21.114], [6.648, 3.928, 18.752], [6.9, 1.676, 16.903], [8.596, 7.691, 12.96], [1.244, 9.864, 17.012], [3.869, 4.301, 19.256], [9.229, 9.545, 17.31], [0.33, 7.658, 22.93], [5.118, 4.345, 17.54], [5.585, 0.661, 22.928], [9.397, 7.656, 21.403], [5.578, 4.161, 22.934], [7.953, 9.484, 18.801], [4.151, 0.663, 21.402], [2.77, 7.658, 22.873], [6.729, 5.91, 22.506], [5.266, 2.414, 21.113], [7.937, 2.264, 18.673], [5.258, 5.913, 21.119], [2.444, 9.598, 18.751], [2.74, 9.408, 20.917], [2.293, 5.998, 18.679], [0.127, 8.039, 16.868], [6.313, 9.138, 17.598], [1.482, 9.405, 22.498], [1.483, 0.935, 18.901], [7.992, 9.408, 20.918], [2.764, 2.45, 18.863], [0.328, 4.157, 22.932], [9.402, 0.657, 21.4], [6.732, 9.41, 22.5], [3.746, 9.495, 17.131], [6.925, 2.394, 14.071], [1.478, 5.905, 22.502], [8.729, 7.556, 19.154], [5.313, 0.567, 17.554], [7.303, 9.735, 14.1], [5.109, 7.492, 15.241], [10.274, 6.766, 13.846], [4.688, 2.489, 14.408], [5.034, 0.377, 15.292], [7.392, 6.169, 15.412], [5.322, 9.2, 13.976], [1.178, 8.092, 15.127], [8.945, 10.107, 11.928], [3.599, 5.192, 12.503], [7.162, 0.834, 15.148], [2.48, 9.978, 15.181], [6.285, 6.29, 17.691], [5.595, 4.561, 15.588], [0.708, 6.039, 17.323], [4.02, 5.722, 14.969], [3.301, 0.322, 10.994], [10.4, 0.61, 17.774]]}, "structure_after_r2SCAN": {"cell_angstrom": [10.5, 10.5, 28.0], "elements": "O Si O O Si O O O O O O O Si Si O O Si Si O O Si O O O O O O Si Si O Si Si O Si Si Si O Si O O O Si Si O O O O O Si Si O O Si Si O O O O O O Si O O O O Si O O O O Si O O O O Hf O O Hf O O O O O O O Hf O O O O O O Hf O O O O Hf O O O Hf Hf O O Hf Hf O O O O O O O O Hf O Hf O Hf Hf O Hf O Hf O Hf O Hf Hf O Hf O O Hf O Hf Hf O O Hf O Hf O O Sm Sm O Sm Mg O O O Mg Sm O O O Mg O Mg", "tags": "111010100010011100000100100111111011000101011111000100100001010010110010122222112211112221212122112212111122211111121222122221212111212122211211111111111111111111", "positions_angstrom": [[2.634, 8.401, 10.436], [1.317, 3.134, 14.009], [0.702, 6.215, 11.869], [10.174, 3.996, 5.065], [4.263, 1.703, 10.788], [6.128, 1.006, 5.542], [5.684, 1.411, 10.055], [4.032, 7.667, 8.166], [0.287, 7.834, 7.38], [8.171, 8.088, 7.73], [6.704, 9.207, 11.466], [9.475, 1.37, 5.456], [5.433, 10.312, 6.437], [3.391, 4.149, 9.386], [9.87, 8.919, 9.758], [10.225, 1.033, 10.497], [9.619, 8.668, 8.13], [2.504, 10.096, 6.698], [2.319, 4.42, 5.443], [2.261, 8.677, 5.896], [0.765, 8.012, 5.836], [6.87, 7.139, 9.75], [1.303, 0.606, 6.325], [10.314, 9.224, 5.225], [2.632, 3.868, 14.575], [5.412, 8.695, 6.119], [7.575, 3.194, 5.366], [2.617, 9.551, 11.598], [5.909, 8.159, 10.572], [4.631, 4.912, 10.158], [7.76, 8.906, 12.705], [9.203, 2.246, 10.097], [9.946, 3.65, 9.567], [4.936, 7.294, 6.862], [4.659, 5.619, 11.627], [1.711, 5.025, 11.658], [6.409, 2.52, 7.669], [6.594, 1.3, 8.73], [6.242, 6.45, 7.309], [3.424, 2.582, 9.719], [8.523, 5.543, 8.288], [10.135, 9.99, 11.003], [10.264, 0.127, 6.109], [8.133, 1.416, 9.172], [1.21, 3.668, 12.435], [0.04, 3.731, 14.842], [5.737, 5.014, 12.657], [4.997, 7.203, 11.515], [9.132, 2.937, 5.773], [0.816, 5.0, 5.697], [6.099, 10.469, 7.92], [3.261, 9.18, 13.017], [6.217, 2.586, 6.044], [9.75, 4.507, 8.162], [1.608, 1.54, 14.192], [9.269, 3.171, 7.377], [0.504, 5.069, 7.295], [4.152, 6.164, 5.985], [0.719, 6.55, 5.132], [4.949, 9.178, 9.771], [3.755, 4.588, 6.216], [1.03, 9.77, 11.861], [2.544, 9.824, 8.29], [3.454, 4.271, 7.779], [2.064, 4.772, 10.082], [7.463, 6.754, 8.302], [4.591, 2.471, 12.147], [8.37, 2.75, 11.359], [3.888, 0.28, 6.296], [4.923, 3.544, 5.717], [3.499, 8.811, 9.146], [9.679, 10.195, 7.572], [3.318, 0.485, 18.792], [2.093, 2.3, 20.452], [-0.633, 2.291, 20.646], [3.497, 7.541, 20.942], [2.125, 0.543, 22.402], [7.377, 0.543, 22.403], [9.684, 3.991, 16.651], [7.885, 4.898, 16.523], [-0.639, 5.788, 20.651], [7.371, 4.042, 22.417], [8.5, 7.137, 15.415], [0.835, 3.788, 17.912], [3.582, 2.338, 16.93], [3.217, 7.53, 18.749], [8.744, 4.038, 20.942], [2.121, 4.04, 22.412], [-0.314, 0.536, 22.461], [3.01, 5.825, 16.707], [2.084, 5.786, 20.454], [8.851, 2.153, 16.804], [7.334, 5.786, 20.456], [7.343, 5.577, 18.319], [7.344, 2.302, 20.456], [-0.632, 9.286, 20.643], [8.152, 4.597, 13.709], [6.065, 0.553, 18.695], [0.835, 2.291, 22.034], [7.374, 7.539, 22.407], [0.697, 7.743, 18.336], [4.932, 7.546, 22.472], [4.228, 7.597, 16.948], [7.073, 3.384, 12.645], [8.554, 0.528, 18.875], [8.623, 4.01, 18.798], [3.497, 4.042, 20.941], [6.086, 2.294, 22.039], [4.614, 9.291, 20.65], [6.043, 3.85, 18.444], [6.167, 1.743, 16.562], [8.018, 7.322, 12.835], [0.514, 9.703, 16.601], [3.186, 4.177, 18.827], [8.424, 9.606, 16.701], [-0.318, 7.539, 22.466], [4.53, 4.261, 17.23], [4.937, 0.542, 22.464], [8.749, 7.537, 20.939], [4.93, 4.042, 22.47], [7.327, 9.386, 18.337], [3.503, 0.544, 20.938], [2.122, 7.539, 22.409], [6.081, 5.791, 22.042], [4.618, 2.295, 20.649], [7.316, 2.192, 18.244], [4.61, 5.794, 20.655], [1.774, 9.454, 18.308], [2.091, 9.29, 20.453], [1.628, 5.858, 18.236], [-0.583, 7.899, 16.495], [5.638, 8.999, 17.276], [0.834, 9.286, 22.034], [0.839, 0.817, 18.423], [7.343, 9.289, 20.454], [2.102, 2.326, 18.396], [-0.32, 4.038, 22.468], [8.754, 0.538, 20.936], [6.084, 9.291, 22.036], [3.055, 9.324, 16.703], [6.692, 2.022, 13.906], [0.83, 5.786, 22.038], [8.192, 7.48, 18.635], [4.681, 0.437, 17.195], [6.966, 9.465, 14.001], [4.589, 7.305, 14.912], [9.808, 6.171, 13.614], [4.388, 2.302, 14.411], [4.632, 0.167, 15.122], [6.722, 6.022, 14.759], [4.98, 9.096, 13.985], [0.534, 7.826, 14.789], [9.081, 9.785, 12.245], [3.19, 5.5, 12.374], [7.081, 0.584, 15.14], [1.724, 9.792, 14.681], [5.609, 6.175, 17.424], [5.044, 4.396, 15.334], [0.014, 5.902, 16.922], [3.484, 5.582, 14.565], [3.336, 0.39, 11.038], [9.752, 0.52, 17.307]]}, "notes_on_the_results": {"known_limit": "Where our DFT code holds a lanthanide's 4f shell in the core, it uses pslibrary's PAW files with an added f projector. That projector was set by agreement with VASP, so a repeat in VASP isn't wholly independent. "}, "run_times": ["melt and quench of 2 cells with the learned potential PET-MAD, 64 runs (162 atoms): 2,073 to 5,385 s each on 4 vCPUs (AMD EPYC, Intel Xeon).", "r²SCAN relaxation in our DFT code, 128 runs (162 atoms): 126 to 837 s each on 16 vCPUs (AMD EPYC, Intel Xeon).", "HSE06 single point in our DFT code, 4 runs (162 atoms): 454 to 574 s each on 16 vCPUs (AMD EPYC)."]}